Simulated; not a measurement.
{"formula": "Gd2W2O7", "space_group": "I4_1/a", "property": "Bader charges", "method": {"name": "r²SCAN+U (U = 3 eV on W), with Bader's analysis of the density", "program": "our DFT code", "known_error": "In our tests on over 100 crystals, our DFT code's and VASP's mean charges of an element differed by 0.01 e in the median, and by about 0.3 e at most, in perchlorates, where our DFT code's match a calculation with all the electrons."}, "notes": ["Sites are numbered by element in the order of the structure's list, and are given only where an element's atoms differ by 0.05 e or more.", "A Bader charge is not an oxidation state: in a salt it's usually smaller, and in an alloy it also counts how the atoms share the space.", "Our own script averages the atoms' charges, and gives any maximum of the density on a bond between two like atoms of a non-metal or metalloid to those atoms.", "The values leave out spin–orbit coupling.", "The remaining notes are on the crystal's structure and ground state.", "The gap in r²SCAN+U may be too narrow, but a U on Mo or W can also open a gap in a crystal that is really a metal.", "The magnetic orders were compared without spin–orbit coupling, which is strong on W, and can change which is lowest.", "r²SCAN+U can choose the wrong magnetic order, or give one to a crystal that really has none.", "With a U, an order of the d orbitals can distort a crystal far more than it really does."], "caution": "The crystal's structure or ground state is in some doubt; see the notes after the results.", "values": {"mean_charges_e": {"Gd": 2.19, "W": 2.5, "O": -1.34}, "charges_of_unlike_sites_e": {"O1": -1.39, "O2": -1.34, "O3": -1.33}, "mean_basin_volumes_Å3": {"Gd": 14.2, "W": 11.6, "O": 12.7}}, "structure": {"origin_choice": 2, "cell": {"a": 7.36, "c": 10.382}, "sites": [["Gd", "8c", 0, 0, 0], ["W", "8d", 0, 0, 0.5], ["O", "4a", 0, 0.25, 0.125], ["O", "8e", 0, 0.25, 0.4142], ["O", "16f", 0.209, 0.0348, 0.6332]], "relaxed_in": "r²SCAN+U (U = 3 eV on W)", "starting_structure": "a guess, made by putting other elements into another crystal's structure, and relaxing or resizing it with learned potentials"}, "ground_state": {"method": "r²SCAN+U", "program": "our DFT code", "energy_above_hull_meV_per_atom": 39, "magnetic_order": "ferromagnetic", "kind_of_order_is_decided_in_this_method": false}, "notes_on_the_results": {"notes": ["The remaining notes are on the crystal's structure and ground state.", "The crystal's relaxation began in space group Fd-3m with 22 atoms in the primitive cell, and didn't keep that symmetry.", "The lowest calculated mixture of competing phases rests on the fitted energy of W, with which that metal's compounds are usually off by 0.1 eV for each of its atoms, and seldom by over 0.3. Alloys and other metal-rich compounds of W are left out in r²SCAN+U, and one of them might lower the mixture.", "The magnetic order is undecided, since the lowest states are too close to rank with confidence."]}, "run_times": {"this_property": ["Our DFT code, r²SCAN+U single point with Bader charges (22 atoms, 128 k-points, spin-polarised): 49 s on 16 vCPUs (AMD EPYC)."]}}